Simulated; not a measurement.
{"title": "On CuI(110), one Cu atom takes 1 TMEDA", "sort": "ligand addition", "process": "A model of a step in thermal atomic layer etching. Materials and reagents are varied systematically, so this pair needn't be a known or workable etch.", "surface": "CuI(110). The reacting atom is one of the top Cu atoms, chosen for its low coordination. It starts with 3 I as neighbours, of which no I is terminal.", "notation": "Each energy is that of its equation's right side less the left, so it's negative where energy is released. What isn't in square brackets is a gas. TMEDA is tetramethylethylenediamine.", "series": [{"series": "On chlorides, heavier halides and chlorinated surfaces, a metal atom takes 1 TMEDA", "what_changes": "the surface", "here": "CuI(110)"}, {"series": "On the (110) face of a copper(I) halide, a metal atom takes 1 TMEDA", "what_changes": "the compound", "here": "CuI"}, {"series": "On CuI(110), one Cu atom takes 1 of a neutral base", "what_changes": "the ligand", "here": "TMEDA"}], "method": {"slab": "The slab was cut from the crystal, at r²SCAN+rVV10's lattice, as a stoichiometric and nonpolar one whose ending the learned potential PET-MAD chose. Both its sides were relaxed in r²SCAN+rVV10 before its lowest atoms were held. For this record DFT relaxed all but the 12 held atoms of the slab's 48 (Cu₂₄I₂₄), in a periodic cell of 12.68 by 12.68 Å at 71° (1.52 nm²) that is 27.5 Å high.", "dft": "Plane-wave PAW DFT in our DFT code, with a cutoff of 570 eV (around which the plane waves fade out), a 2×2 mesh of k-points shifted from Γ by 0.5 and 0.5 of a step, Gaussian smearing of 0.02 eV and a dipole correction. Each gas is one molecule in a box, at the same cutoff. Structures were converged on r²SCAN+rVV10's own forces, to 0.03 eV/Å unless a doubt says otherwise, by our optimiser, in which a learned potential only chooses the next point. Each energy is then a single point with a search for lower electronic states, magnetic ones included. The values in HSE06-D3(BJ), rev-vdW-DF2, RPBE and ωB97M-V are such single points on r²SCAN+rVV10's structures, and not those methods' own minima or saddles. RPBE has no dispersion term, so can put a state that dispersion binds, as it does a large adsorbed molecule, far too high.", "search": "Each changed surface was searched with the potential PET-MAD-S 1.6, learned from r²SCAN without spin, with D3(BJ) added, in 192 to 624 relaxations from random starts, short hot dynamics, ligands placed anew and hops of anions. Only forms in which every ligand is whole and bonded to the reacting atom, and no other metal atom has moved by over 1.6 Å, were counted. Those counts include a deeper search, from new starts and with more moves of anions, for the surface without its Cu atom and 1 I. The vacancy was also searched without the limit on moves. Molecules' shapes and spins were searched with the learned potential OrbMol-v2. DFT relaxed the lowest one or few of each, and its own lowest is given. A lower form may exist.", "crystal": "The bulk crystal is CuI in the space group F-43m, relaxed in r²SCAN+rVV10, with a 6×6×6 mesh of k-points."}, "known_errors": ["This sort of step hasn't been checked against measurements on surfaces.", "A search with twice the effort and another seed led DFT to a form of one of the changed surfaces over 0.1 eV lower in 11 of 46 repeated cases (by up to 1.33 eV). Those repeats were made without any deeper search. On halides, slabs with 1.5 to 2.1 times the atoms changed 12 cases' energies by 0.076 eV on average (2.1% of their mean size), and by at most 0.22. VASP, on the same structures and where it found the same total moments, changed 26 cases' energies by 0.035 eV on average (1.3% of their mean size), and by at most 0.18. A finer k-mesh changed 24 cases' energies by 0.007 eV on average (0.2% of their mean size), and by at most 0.08.", "With two or more ligands on the atom, one search alone can miss a far lower form. ", "Molecules and crystals passed our check of the changes between like cases, against measured or tabulated enthalpies, which include the vibrations that these energies lack. r²SCAN+rVV10's mean errors, with their shares of the enthalpies' mean size, were 0.17 eV (5%) for 19 sublimations of halides, 0.10 eV (9%) for 13 gaseous dimers and adducts, 0.31 eV (33%) for 9 gas reactions that each exchange two to four F for Cl (half of it from InF₃ alone) and 0.33 eV (35%) for 4 reactions that form gaseous acetylacetonates. In the first two groups its values mostly lie above the enthalpies. On r²SCAN+rVV10's structures the four shares were 4, 8, 50 and 52% in HSE06-D3(BJ); 11, 10, 39 and 46% in rev-vdW-DF2; 43, 42, 41 and 53% in RPBE; 4, 5, 35 and 24% in ωB97M-V.", "Energies are electronic ones, extrapolated to no smearing, with no zero-point, thermal or entropy terms and no spin–orbit coupling. They hold for this slab and coverage, and the slab's size wasn't varied for this case.", "These are differences between minima. No barrier was calculated, nor any decomposition of the ligands, and each gas is the one written molecule, though some would condense or form larger ones."], "doubts": ["Some of these results are doubtful; see the notes after them."], "values": [{"quantity": "energy to take up the last ligand", "definition": "[the starting surface] + TMEDA → [the surface with 1 TMEDA on its Cu atom]", "eV": {"r²SCAN+rVV10": -1.35, "HSE06-D3(BJ)": -1.06, "rev-vdW-DF2": -1.14, "RPBE": 0.05, "ωB97M-V": -1.16}, "agreement": "The 4 methods with dispersion agree on the sign, and span 0.29 eV, or 21% of r²SCAN+rVV10's value. RPBE, without dispersion, has the opposite sign to r²SCAN+rVV10."}, {"quantity": "energy for the atom to leave with its ligands", "definition": "[the surface with 1 TMEDA on its Cu atom] → [the surface without its Cu atom and 1 I] + CuI(TMEDA)", "eV": {"r²SCAN+rVV10": 2.76, "HSE06-D3(BJ)": 3.46, "rev-vdW-DF2": 2.32, "RPBE": 0.29, "ωB97M-V": 3.05}, "agreement": "The 4 methods with dispersion agree on the sign, and span 1.14 eV, or 41% of r²SCAN+rVV10's value. RPBE, without dispersion, has the same sign as r²SCAN+rVV10."}, {"quantity": "energy for the atom to leave as its plain halide", "definition": "[the starting surface] → [the surface without its Cu atom and 1 I] + CuI", "eV": {"r²SCAN+rVV10": 3.74, "HSE06-D3(BJ)": 4.42, "rev-vdW-DF2": 3.17, "RPBE": 1.77, "ωB97M-V": 3.94}, "agreement": "The 4 methods with dispersion agree on the sign, and span 1.25 eV, or 33% of r²SCAN+rVV10's value. RPBE, without dispersion, has the same sign as r²SCAN+rVV10."}, {"quantity": "energy of the whole removal from this site", "definition": "[the starting surface] + TMEDA → [the surface without its Cu atom and 1 I] + CuI(TMEDA)", "eV": {"r²SCAN+rVV10": 1.42, "HSE06-D3(BJ)": 2.39, "rev-vdW-DF2": 1.18, "RPBE": 0.34, "ωB97M-V": 1.89}, "agreement": "The 4 methods with dispersion agree on the sign, and span 1.21 eV, or 85% of r²SCAN+rVV10's value. RPBE, without dispersion, has the same sign as r²SCAN+rVV10."}, {"quantity": "energy of the vacancy's healing", "definition": "[the surface without its Cu atom and 1 I] → [the surface without its Cu atom and 1 I, with its other metal atoms free to change sites]", "eV": {"HSE06-D3(BJ)": -0.4, "rev-vdW-DF2": -0.82, "RPBE": -0.42, "ωB97M-V": -0.46}}, {"quantity": "energy of the whole removal from the bulk crystal", "definition": "[one Cu atom's share of the bulk crystal] + TMEDA → CuI(TMEDA)", "eV": {"r²SCAN+rVV10": 0.38, "HSE06-D3(BJ)": 0.79, "rev-vdW-DF2": 0.3, "RPBE": -0.01, "ωB97M-V": 0.41}, "agreement": "The 4 methods with dispersion agree on the sign, and span 0.49 eV, or 129% of r²SCAN+rVV10's value."}], "notes": ["With 1 TMEDA, the Cu atom has moved 4.9 Å from its site, and is already partly removed.", "The energies of leaving and removal are to the vacancy at the atom's own site. Adding the energy of healing gives them once its neighbours have moved."], "states": {"about": "All of these are r²SCAN+rVV10's, unless a key names another method. An atom's number is its place in the cell, and a bonded neighbour is any atom within about 1.3 times the sum of the covalent radii. A slab's gap and edges are those of the whole thin slab at its k-points, surface states and underside included, so they aren't the material's own. Those points omit Γ, so they can overstate even the slab's gap, and serve only to compare states. Where a molecule has no bound empty level, its LUMO is a state of its box. The dipole is the whole cell's, and is positive where its positive end is on top. Numbers differ from state to state. Positions are those of the reacting atom, its ligands and their bonded neighbours, or of the atoms around a vacancy, with the vacuum along +z.", "each": [{"state": "the starting surface", "formula": "Cu₂₄I₂₄", "bonded_neighbours_Å": {"Cu16": "I42 2.52, I38 2.52, I35 2.53"}, "bonds_that_tie_it_to_the_surface_Å": {"Cu16": [2.52, 2.52, 2.53]}, "bader_charges_e": {"Cu16": 0.36}, "gap_eV": {"r²SCAN+rVV10": 2.58, "HSE06-D3(BJ)": 3.56}, "band_edges_from_the_vacuum_eV": {"r²SCAN+rVV10": {"highest_filled": -5.01, "lowest_empty": -2.44}, "HSE06-D3(BJ)": {"highest_filled": -5.78, "lowest_empty": -2.23}}, "dipole_e_Å": 0.01, "positions_Å": "Cu16 4.21 -0.46 11.79; I35 4.22 1.65 10.40; I38 6.33 -1.45 12.74; I42 2.10 -1.45 12.74"}, {"state": "the surface with 1 TMEDA on its Cu atom", "formula": "Cu₂₄C₆H₁₆N₂I₂₄", "other_starts_relaxed_by_dft_lie_higher_by_eV": [0.04, 0.14, 0.17], "bonded_neighbours_Å": {"Cu16": "N49 2.09, N54 2.13, I42 2.55, I39 2.63"}, "bonds_that_tie_it_to_the_surface_Å": {"Cu16": [2.55, 2.63]}, "ligands'_bonds_to_metal_atoms_Å": ["TMEDA: N49–Cu16 2.09, N54–Cu16 2.13"], "rise_from_its_starting_place_Å": 1.96, "bader_charges_e": {"Cu16": 0.47, "N49": -1.04, "N54": -1.04, "sum over the ligands": 0.14}, "gap_eV": {"r²SCAN+rVV10": 2.29, "HSE06-D3(BJ)": 3.29}, "band_edges_from_the_vacuum_eV": {"r²SCAN+rVV10": {"highest_filled": -3.79, "lowest_empty": -1.5}, "HSE06-D3(BJ)": {"highest_filled": -4.54, "lowest_empty": -1.25}}, "dipole_e_Å": 1.08, "positions_Å": "Cu16 -0.12 -1.63 13.75; I39 -2.29 -1.36 12.28; I42 2.15 -1.40 12.61; N49 -0.38 -3.28 15.00; C50 -1.72 -3.88 14.89; C51 0.62 -4.33 14.75; C52 -0.18 -2.68 16.34; C53 -0.86 -1.33 16.45; N54 -0.35 -0.37 15.45; C55 -1.29 0.74 15.27; C56 0.96 0.17 15.85; H57 -1.86 -4.27 13.88; H58 -1.84 -4.70 15.61; H59 -2.49 -3.13 15.07; H60 0.46 -4.75 13.76; H61 0.54 -5.14 15.49; H62 1.62 -3.90 14.78; H63 0.90 -2.57 16.48; H64 -0.55 -3.35 17.12; H65 -0.73 -0.93 17.47; H66 -1.93 -1.44 16.28; H67 -0.91 1.41 14.50; H68 -2.26 0.36 14.95; H69 -1.41 1.31 16.20; H70 0.88 0.73 16.79; H71 1.69 -0.63 15.97; H72 1.33 0.83 15.07"}, {"state": "TMEDA", "formula": "C₆H₁₆N₂", "bader_charges_e": {"N6": -1.03}}, {"state": "the surface without its Cu atom and 1 I", "formula": "Cu₂₃I₂₃", "bonded_neighbours_Å": {"I40": "Cu23 2.47, Cu20 2.51", "I36": "Cu21 2.45, Cu11 2.51", "Cu15": "I43 2.51, I28 2.51, I29 2.52", "Cu21": "I36 2.45, I37 2.48", "I33": "Cu17 2.53, Cu2 2.56, Cu8 2.58", "Cu16": "I38 2.52, I30 2.53, I32 2.54", "Cu17": "I33 2.53, I39 2.55, I25 2.56", "Cu2": "I45 2.55, I33 2.56, I24 2.67, I29 2.69"}, "gap_eV": {"r²SCAN+rVV10": 1.85, "HSE06-D3(BJ)": 2.79}, "dipole_e_Å": -0.33, "positions_Å": "Cu2 8.48 0.34 8.25; Cu15 4.23 -0.35 7.65; Cu16 1.41 3.63 10.55; Cu17 7.30 3.72 10.51; Cu21 8.50 -1.51 11.91; I33 8.38 1.44 10.55; I36 6.22 -1.36 12.77; I40 2.30 -1.13 12.64"}, {"state": "CuI(TMEDA)", "formula": "CuC₆H₁₆N₂I", "bonded_neighbours_Å": {"Cu1": "N3 2.01, N8 2.21, I2 2.38"}, "bader_charges_e": {"Cu1": 0.42, "I2": -0.57, "N3": -1.03, "N8": -1.05}, "homo_lumo_gap_eV": {"r²SCAN+rVV10": 3.17, "HSE06-D3(BJ)": 3.84}, "positions_Å": "Cu1 8.32 7.90 9.84; I2 6.56 6.78 10.97; N3 9.64 8.27 8.37; C4 9.04 8.12 7.03; C5 10.77 7.34 8.49; C6 10.10 9.67 8.55; C7 10.35 9.99 10.02; N8 9.18 9.68 10.83; C9 9.53 9.43 12.23; C10 8.16 10.72 10.75; H11 8.70 7.09 6.91; H12 8.18 8.78 6.94; H13 9.77 8.35 6.24; H14 11.54 7.54 7.73; H15 11.22 7.41 9.48; H16 10.40 6.32 8.37; H17 11.00 9.86 7.96; H18 9.31 10.32 8.16; H19 11.19 9.38 10.39; H20 10.66 11.04 10.11; H21 8.63 9.11 12.76; H22 9.95 10.32 12.71; H23 10.25 8.62 12.28; H24 7.87 10.89 9.71; H25 8.52 11.67 11.18; H26 7.27 10.39 11.29"}, {"state": "CuI", "formula": "CuI", "bonded_neighbours_Å": {"Cu1": "I2 2.32"}, "bader_charges_e": {"Cu1": 0.34, "I2": -0.34}}, {"state": "the surface without its Cu atom and 1 I, with its other metal atoms free to change sites", "formula": "Cu₂₃I₂₃", "other_starts_relaxed_by_dft_lie_higher_by_eV": [0.08, 0.12], "bonded_neighbours_Å": {"I34": "Cu16 2.56, Cu17 2.57, Cu15 2.60", "I40": "Cu20 2.50, Cu23 2.51", "Cu11": "I30 2.54, I32 2.55, I28 2.56", "Cu17": "I26 2.56, I34 2.57, I39 2.59", "Cu16": "I34 2.56, I33 2.57, I38 2.59", "Cu15": "I34 2.60, I43 2.65, I26 2.94, I33 2.95", "Cu5": "I46 2.56, I28 2.57, I27 2.61", "Cu12": "I37 2.53, I24 2.55, I35 2.67"}, "gap_eV": {"r²SCAN+rVV10": 1.45, "HSE06-D3(BJ)": 2.37}, "dipole_e_Å": -0.17}]}, "notes_on_the_results": {"doubts": ["In the surface with 1 TMEDA on its Cu atom two Cu atoms are only 2.42 Å apart, against 3.34 at the start, so they may have bonded.", "In the surface without its Cu atom and 1 I two Cu atoms are only 2.52 Å apart, against 3.34 at the start, so they may have bonded.", "Against the bulk crystal the vacancy costs 1.03 eV in r²SCAN+rVV10 but 1.61 in HSE06-D3(BJ), so its form may be peculiar to the former."]}, "run_times": ["r²SCAN+rVV10 relaxation in our DFT code, with the learned potential PET-MAD choosing the steps, 9 runs (46 to 72 atoms): 52 to 1,758 s each on 16 vCPUs (AMD EPYC, Intel Xeon).", "r²SCAN+rVV10 single point in our DFT code, with a search for lower electronic states, 9 runs (46 to 72 atoms): 168 to 320 s each on 16 vCPUs (AMD EPYC).", "search for low forms with the learned potential PET-MAD and D3(BJ), 5 runs (46 to 72 atoms): 577 to 1,329 s each on 16 vCPUs (AMD EPYC, Intel Xeon).", "search for low forms with the learned potential PET-MAD and D3(BJ) (48 atoms): 972 s on 32 vCPUs (AMD EPYC).", "rev-vdW-DF2 single point in our DFT code, with a search for lower electronic states, 4 runs (46 to 72 atoms): 75 to 134 s each on 16 vCPUs (AMD EPYC).", "RPBE single point in our DFT code, with a search for lower electronic states, 4 runs (46 to 72 atoms): 69 to 375 s each on 16 vCPUs (AMD EPYC, Intel Xeon).", "HSE06-D3(BJ) single point in our DFT code, with a search for lower electronic states, 2 runs (46 to 48 atoms): 32 to 35 s each on one H200.", "ωB97M-V single point in our DFT code, with a search for lower electronic states, 3 runs (46 to 48 atoms): 91 to 99 s each on one H200.", "HSE06-D3(BJ) single point in our DFT code, with a search for lower electronic states, 2 runs (46 to 72 atoms): 32 to 37 s each on one H100.", "ωB97M-V single point in our DFT code, with a search for lower electronic states (72 atoms): 124 s on one H100.", "search for a molecule's low forms with the learned potential OrbMol-v2, 3 runs (2 to 26 atoms): 12 to 107 s each on 8 vCPUs (AMD EPYC).", "r²SCAN+rVV10 relaxation of a molecule in our DFT code, with the learned potential OrbMol-v2 choosing the steps, 3 runs (2 to 26 atoms): 15 to 91 s each on 16 vCPUs (AMD EPYC, Intel Xeon).", "r²SCAN+rVV10 single point of a molecule in our DFT code, with a search for lower electronic states, 2 runs (2 to 24 atoms): 42 to 62 s each on 8 vCPUs (AMD EPYC).", "rev-vdW-DF2 single point of a molecule in our DFT code, with a search for lower electronic states, 2 runs (2 to 24 atoms): 19 to 32 s each on 8 vCPUs (AMD EPYC).", "RPBE single point of a molecule in our DFT code, with a search for lower electronic states, 2 runs (2 to 24 atoms): 14 to 18 s each on 8 vCPUs (AMD EPYC).", "HSE06-D3(BJ) single point of a molecule in our DFT code, with a search for lower electronic states (24 atoms): 14 s on one H200.", "ωB97M-V single point of a molecule in our DFT code, with a search for lower electronic states (24 atoms): 26 s on one H200.", "r²SCAN+rVV10 single point of a molecule in our DFT code, with a search for lower electronic states (26 atoms): 56 s on 16 vCPUs (AMD EPYC).", "rev-vdW-DF2 single point of a molecule in our DFT code, with a search for lower electronic states (26 atoms): 47 s on 16 vCPUs (Intel Xeon).", "RPBE single point of a molecule in our DFT code, with a search for lower electronic states (26 atoms): 22 s on 16 vCPUs (AMD EPYC).", "HSE06-D3(BJ) single point of a molecule in our DFT code, with a search for lower electronic states (26 atoms): 106 s on 16 vCPUs (AMD EPYC).", "ωB97M-V single point of a molecule in our DFT code, with a search for lower electronic states (26 atoms): 511 s on 16 vCPUs (AMD EPYC).", "HSE06-D3(BJ) single point of a molecule in our DFT code, with a search for lower electronic states (2 atoms): 29 s on 8 vCPUs (AMD EPYC).", "ωB97M-V single point of a molecule in our DFT code, with a search for lower electronic states (2 atoms): 99 s on 8 vCPUs (AMD EPYC).", "r²SCAN+rVV10 single point of the bulk crystal in our DFT code, with a search for lower electronic states (2 atoms): 5 s on 16 vCPUs (AMD EPYC).", "rev-vdW-DF2 single point of the bulk crystal in our DFT code, with a search for lower electronic states (2 atoms): 4 s on 16 vCPUs (AMD EPYC).", "RPBE single point of the bulk crystal in our DFT code, with a search for lower electronic states (2 atoms): 4 s on 16 vCPUs (AMD EPYC).", "HSE06-D3(BJ) single point of the bulk crystal in our DFT code, with a search for lower electronic states (2 atoms): 12 s on one H200.", "ωB97M-V single point of the bulk crystal in our DFT code, with a search for lower electronic states (2 atoms): 19 s on one H200."]}